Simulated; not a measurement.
{"formula": "Ta6CrMn5", "space_group": "Cmmm", "property": "relaxed structure and formation energy", "method": {"name": "r²SCAN", "program": "our DFT code", "known_error": "On magnetic metals in our tests, it missed measured formation enthalpies by 0.08 eV per atom and volumes by 2% on average. Its competing phases and elements may have used any of our builds. Put on one zero, their energies agreed within 0.13 meV per atom in nine of ten, but about one magnetic run in fifty ended in another state."}, "notes": ["A learned potential took the relaxation's first steps, and DFT finished it. No distortion of lower symmetry was looked for, except any that an order of spins or orbitals brings, so the crystal may be unstable against one.", "The values with spin–orbit coupling rest on a further run, with no atom moved and the spins started along c. All the others leave it out. In our tests on six compounds, our DFT code and VASP differed by 0.01 eV per atom on average in the coupling's effect on the formation energy.", "The hull is built from a list of measured and predicted phases of these elements, in the same method. Most of those were relaxed by a learned potential and then loosely by DFT, which in a few left the potential's cell as it was.", "In our tests the cohesive energies of 22 transition metals missed by 0.4 eV per atom on average, and a compound carries its elements' errors in proportion.", "The states at the Fermi level are averaged over about 0.1 eV.", "A label such as Ta1 counts that element's sites, in the structure's order.", "The formation energy is relative to bcc Ta, antiferromagnetic bcc Cr and antiferromagnetic δ-Mn (lower in r²SCAN than its usual form).", "Our list of phases has no other structure of this formula, so none was compared.", "r²SCAN puts the magnetic metals Cr, Fe and Co too low in energy beside many of their compounds, so one that has been made can seem unstable, most of all where that element is among its competing phases. In our tests, the formation energies of CoSb, Co₂P, Zr₂Co, HfCo₂, FeGe, FeSi and Cr₃Si lay about 0.1 to 0.2 eV per atom above measured ones, but those of Pt's alloys with Cr or Fe (CrPt₃, FePt, FePt₃ and Fe₃Pt) lay about as far below."], "caution": "Some of these results are doubtful; see the notes after them.", "values": {"formation_energy_eV_per_atom": -0.092, "energy_above_hull_meV_per_atom": 18, "cohesive_energy_eV_per_atom": 5.71, "band_gap_eV": 0.0, "states_at_fermi_level_per_eV_per_atom": 0.48, "unenhanced_sommerfeld_coefficient_mJ_per_K2_per_mol_of_atoms": 1.13, "density_g_per_cm3": 13.77, "volume_Å3_per_atom": 14.19, "magnetic_order": "ferromagnetic", "kind_of_order_is_decided_in_this_method": false, "formation_energy_with_spin_orbit_eV_per_atom": -0.103, "band_gap_with_spin_orbit_eV": 0.0, "dimensions_of_bonding": 3, "is_polar": false, "nearest_neighbours_Å": {"Ta–Mn": 2.63, "Ta–Cr": 2.64}, "neighbours": {"Ta1": "6 Mn (2 at 2.64 and 4 at 2.65 Å), 2 Cr at 2.64 Å and 6 Ta at 3.05 Å", "Ta2": "7 Mn (1 at 2.63 and 6 at 2.64 Å), 1 Cr at 2.64 Å and 6 Ta at 3.05 Å", "Cr": "8 Ta at 2.64 Å and 6 Mn (2 at 3.05 and 4 at 3.06 Å)", "Mn1": "8 Ta at 2.64 Å, 2 Cr at 3.05 Å and 4 Mn at 3.05 Å", "Mn2": "8 Ta (2 at 2.63, 4 at 2.64 and 2 at 2.65 Å), 4 Mn (2 at 3.04 and 2 at 3.05 Å) and 2 Cr at 3.06 Å", "Mn3": "8 Ta (6 at 2.64 and 2 at 2.65 Å) and 6 Mn (2 at 3.04 and 4 at 3.05 Å)"}, "lowest_mixture_of_other_formulas": [{"formula": "TaMn", "space_group": "Pm-3m", "share_of_atoms": 0.833, "formation_energy_eV_per_atom": -0.131, "structure_is_by_analogy": true}, {"formula": "Ta", "space_group": "P-42_1m", "share_of_atoms": 0.083, "formation_energy_eV_per_atom": -0.01, "lies_below_the_elements_reference": true, "structure_is_from": "the Materials Project"}, {"formula": "Cr", "share_of_atoms": 0.083}], "energy_above_that_mixture_meV_per_atom": 18}, "structure": {"cell": {"a": 4.312, "b": 12.946, "c": 6.102}, "sites": [["Ta", "4k", 0, 0, 0.2502], ["Ta", "8n", 0, 0.3332, 0.25], ["Cr", "2b", 0.5, 0, 0], ["Mn", "2c", 0.5, 0, 0.5], ["Mn", "4i", 0, 0.1674, 0], ["Mn", "4j", 0, 0.1671, 0.5]], "relaxed_in": "r²SCAN", "before_relaxation": {"source": "a calculated one from the Alexandria database", "space_group": "Cmmm", "cell": {"a": 4.341, "b": 13.022, "c": 6.129}, "sites": [["Ta", "4k", 0, 0, 0.2501], ["Ta", "8n", 0, 0.3332, 0.25], ["Cr", "2b", 0.5, 0, 0], ["Mn", "2c", 0.5, 0, 0.5], ["Mn", "4i", 0, 0.1671, 0], ["Mn", "4j", 0, 0.1671, 0.5]]}}, "notes_on_the_results": {"notes": ["The relaxed crystal is itself among the listed phases, one from Alexandria.", "The magnetic order is undecided, since the lowest states are too close to rank with confidence. DFT often gives a metal weak moments that the real one lacks, so this one's may not be real.", "Its states at the Fermi level have no value with spin–orbit coupling, since the ground state and the further runs with it and without it don't all have the same net moment, which may or may not be the coupling's doing."]}, "run_times": {"relaxation_and_ground_state": ["The learned potential PET-OMat, first guess at the structure, which DFT may not use (12 atoms): 12 s on 4 vCPUs (AMD EPYC).", "Our DFT code, r²SCAN single point, 19 runs (12 atoms): from 15 s (192 k-points, light settings) to 57 s (160 k-points, spin-polarised, light settings) on 4 vCPUs (AMD EPYC), summing to 12 min.", "Our DFT code, r²SCAN single point, 7 runs: from 10 s (12 atoms, 540 k-points) to 57 s (24 atoms, 96 k-points, spin-polarised, light settings) on 16 vCPUs (AMD EPYC), summing to 3.8 min.", "Our DFT code, r²SCAN relaxation, 7 runs (12 atoms): from 17 s (540 k-points, 4 steps) to 42 s (540 k-points, spin-polarised, 4 steps) on 16 vCPUs (AMD EPYC), summing to 3.5 min.", "Our DFT code, r²SCAN single point with band energies (12 atoms, 540 k-points, bands at 238 k-points, spin-polarised): 36 s on 16 vCPUs (AMD EPYC).", "Our DFT code, r²SCAN single point with density of states, 2 runs (12 atoms, 144 k-points, 1,152-point k-mesh for the density of states, spin-polarised): 22 to 29 s each on 16 vCPUs (AMD EPYC).", "Our DFT code, r²SCAN+SOC single point with density of states (12 atoms, 144 k-points, 1,152-point k-mesh for the density of states): 66 s on 16 vCPUs (AMD EPYC).", "Together these used 3.4 vCPU-hours."]}}